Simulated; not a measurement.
{"formula": "RbCdCl3", "space_group": "Pnma", "property": "point defect", "of": {"defect": "Ba on Rb's site"}, "method": {"name": "HSE06 supercell at one k-point, with the atoms held where r²SCAN+rVV10 left them after a search in PBEsol, and corrected for its size", "program": "VASP 6.6.1, with our DFT code for the band gap and the permittivities, and pydefect 0.10.1 for the correction"}, "notes": ["Charges from +1 to −1 were calculated, in a supercell of 60 atoms whose images lie 9.7 Å apart. There, at one mean-value k-point, away from Γ, VASP relaxed eleven defect structures with PBEsol, and then, with r²SCAN+rVV10, the best at each charge that the defect held. A relaxation stops, often at its first step in the second functional, once it is predicted to gain under 4 meV more in the first or 8 meV in the second, and that gain is counted. One that runs out of steps may have up to 50 meV left. The size correction (after Kumagai and Oba) uses a static permittivity of 5.5 to 7.6 by axis.", "This Ba has its usual valence at a charge of +1, so at −1 the last electrons may be trapped on the host's atoms beside it. Only the nearest neighbours are listed, so longer bonds may be left out.", "The remaining notes are on the crystal's structure and ground state.", "The gap of a halide in r²SCAN+rVV10 is typically 25 to 35% too narrow, by our tests."], "caution": "Some of these results are doubtful; see the notes after them.", "values": {"host_band_gap_eV": 5.12, "stable_charges": null, "transition_levels": [{"charges": "+1/-1", "above_valence_band_eV": null, "below_conduction_band_eV": null}]}, "structure": {"cell": {"a": 8.882, "b": 4.017, "c": 14.893}, "sites": [["Rb", "4c", 0.0745, 0.25, 0.1736], ["Cd", "4c", 0.334, 0.25, 0.9434], ["Cl", "4c", 0.2125, 0.25, 0.7909], ["Cl", "4c", 0.331, 0.25, 0.5043], ["Cl", "4c", 0.4737, 0.25, 0.1012]], "relaxed_in": "r²SCAN+rVV10", "starting_structure": "a measured one from the Crystallography Open Database"}, "ground_state": {"method": "r²SCAN+rVV10", "program": "our DFT code", "energy_above_hull_meV_per_atom": 0, "magnetic_order": "none"}, "notes_on_the_results": {"notes": ["VASP then ran HSE06 on three of the defect's structures and on the perfect cell, with the atoms held. Those are the states that were stable in r²SCAN or might become so, and the hybrid hasn't tested any other charge. The valence-band top is the perfect cell's highest level, moved by r²SCAN's step from its k-point to the true top, and the gap of 5.1 eV is HSE06's by our DFT code.", "As the Fermi level rises through the gap, the defect's charge seems to go from +1 to −1. (+1/−1) isn't settled: at a charge of 0, the study in r²SCAN, with self-interaction taken out, traps its electron, and the hybrid binds it less than that study does, and by under 0.6 eV if at all, on a structure from that study. Whatever that state's energy, the charges +1 and −1 cross 4.79 eV above the valence-band top and 0.33 eV below the conduction-band bottom, so the donor level is at least that deep. The charge of −1 may not be stable at all, since the state at a charge of 0 may lie lower.", "Counting from the valence-band top, the study from r²SCAN+rVV10's energies, in the same gap, has (+1/0) at 4.14 eV. That study's energy at a charge of 0 isn't plain r²SCAN's, whose self-interaction tends to spread a carrier. The trapped electron's energy is taken from its orbital, as calculated in the same structure without that carrier.", "At a charge of +1, it has 9 Cl at 3.16 to 3.69 Å, where Rb had 9 Cl at 3.26 to 3.71 Å. At a charge of −1, it has 8 Cl at 2.99 to 3.29 Å, where Rb had 9 Cl at 3.26 to 3.71 Å (of which 1 Cl is now 3.73 Å away), and one Cl atom has moved 1.1 Å off its site.", "With self-interaction taken out, the study in r²SCAN traps an electron 0.98 eV from the conduction-band bottom, at a charge of 0. Methods can differ by half an eV or more on such a carrier, even on one structure.", "At a charge of −1 the extra electrons spread widely from each of the search's usual starting structures that settled in PBEsol, whose conduction band lies too low. So four distorted starting structures were relaxed again at a k-point where that band lies 0.57 eV higher. The lowest structure that kept those electrons localised was relaxed in r²SCAN+rVV10 at the usual k-point, and kept them there too.", "These further numbers aren't settled. A state at a charge of 0 isn't counted, since a carrier is bound less than in r²SCAN with its self-interaction taken out. If it is counted, then by HSE06's own states, at +1, 0 and −1, the metastable (+1/0) lies 0.28 eV below the conduction-band bottom.", "No starting structure put a second electron into the first one's distortion, so a state with two may lie lower than any here, which would deepen its level or add one.", "HSE06 often makes so wide a gap too narrow, by a few tenths of an eV or, in the widest, by over 2 eV, so levels may lie further from one edge or both than is given, and one just inside the true gap may be missed.", "The remaining notes are on the crystal's structure and ground state.", "Learned potentials relaxed some other structures of this formula and put them higher, and DFT didn't calculate them, so one may still be lower."], "on_the_method": {"known_error": "Twenty donors' levels were 0.13 eV from measured ones on average, but the eight deeper than 0.1 eV were 0.3 off and the worst 1.2."}}, "run_times": {"this_property": ["Our DFT code, r²SCAN single point, 2 runs (20 atoms): 18 s (20 k-points) and 30 s (84 k-points) on 4 vCPUs (AMD EPYC).", "Our DFT code, r²SCAN single point with band energies, 2 runs (20 atoms, 20 k-points): 10 s (bands at 22 k-points) and 18 s (bands at 61 k-points) on 16 vCPUs (AMD EPYC).", "Our DFT code, HSE06 single point with band energies (20 atoms, 18 k-points, bands at 2 k-points): 2.5 min on 16 vCPUs (AMD EPYC).", "Our DFT code, r²SCAN single point with band energies (20 atoms, 32 k-points, bands at 4 k-points): 23 s on 4 vCPUs (AMD EPYC).", "Our DFT code, r²SCAN DFPT Γ-point phonons, permittivity and Born charges with their ground state (20 atoms, 20 k-points, further k-points of its own for the field's response): 61 s on 16 vCPUs (AMD EPYC).", "pydefect, finite-size charge corrections, 21 runs: 2 to 3 s each on 4 vCPUs (AMD EPYC), summing to 52 s.", "Its runs, timed or not, include those on the perfect crystal, and the semilocal search for the defect's structures."]}}